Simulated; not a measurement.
{"formula": "NbNiIn", "space_group": "F-43m", "property": "phonon spectrum", "method": {"name": "harmonic phonons by finite displacements in r²SCAN", "program": "The DFT code for the forces and phonopy 4.13 for the interpolation, with our own scripts for the force constants and sums", "known_error": "In our tests of r²SCAN on insulators without moments, the highest optical frequency at Γ, without any longitudinal shift, was typically 1.3% from the measured one (91 crystals) and the entropy at 298 K 1.2% (62), with nine in ten within about 6 and 4%, but one soft polar mode was 30% too low."}, "notes": ["The force constants are from frozen waves at 8 distinct wavevectors, on a superlattice that is at least 16 Å across.", "The sums over the modes are given whether or not the crystal survives to each temperature, and leave out anharmonicity and thermal expansion.", "An instability between the calculated wavevectors could be missed, as could a weak one to a uniform strain.", "The Debye temperature is that of a Debye spectrum with the same mean frequency, and can lie far from the usual one, which rests on the sound waves.", "The dispersion's lines are in the reciprocal axes of the conventional cell, and run from Γ up to the wave that doubles the primitive cell. A point with * is interpolated, which is least sure for the lowest branches, and can make a real mode imaginary. Without the LO–TO splitting, its longitudinal modes may be too low at ζ = 0, and any interpolated point is less sure.", "The remaining notes are on the crystal's structure and ground state.", "In an intermetallic compound, boride, carbide or silicide of a transition metal, the gap in r²SCAN can be too wide as well as too narrow."], "caution": "Some of these results are doubtful; see the notes after them.", "values": {"has_imaginary_modes": false, "highest_frequency_cm-1": 272, "optical_frequencies_at_gamma_cm-1": [200, 200, 200, 244, 244, 244], "frequencies_at_zone_boundary_cm-1": {"X": [99, 99, 100, 187, 187, 229, 239, 239, 252], "L": [119, 119, 154, 172, 172, 201, 241, 241, 254]}, "dispersion_cm-1": {"(ζ, 0, 0)": {"ζ = 0": [0, 0, 0, 200, 200, 200, 244, 244, 244], "ζ = 1/4*": [38, 38, 78, 190, 199, 199, 243, 243, 257], "ζ = 1/2": [71, 71, 145, 162, 196, 196, 241, 241, 271], "ζ = 3/4*": [92, 92, 122, 190, 190, 200, 239, 239, 266], "ζ = 1": [99, 99, 100, 187, 187, 229, 239, 239, 252]}, "(ζ, ζ, 0)": {"ζ = 0": [0, 0, 0, 200, 200, 200, 244, 244, 244], "ζ = 1/4*": [53, 63, 102, 189, 190, 202, 243, 243, 264], "ζ = 1/2": [91, 117, 146, 168, 187, 203, 238, 242, 260], "ζ = 3/4*": [100, 116, 119, 176, 193, 217, 236, 240, 254], "ζ = 1": [99, 99, 100, 187, 187, 229, 239, 239, 252]}, "(ζ, ζ, ζ)": {"ζ = 0": [0, 0, 0, 200, 200, 200, 244, 244, 244], "ζ = 1/8*": [38, 38, 64, 197, 197, 197, 243, 243, 255], "ζ = 1/4": [74, 74, 118, 190, 190, 193, 242, 242, 267], "ζ = 3/8*": [105, 105, 149, 179, 179, 193, 241, 241, 263], "ζ = 1/2": [119, 119, 154, 172, 172, 201, 241, 241, 254]}}, "density_of_states": {"bin_width_cm-1": 20, "percent_of_modes": [0, 0, 1, 2, 8, 11, 7, 4, 8, 19, 5, 9, 21, 5]}, "mean_frequency_cm-1": 182, "mean_frequency_by_element_cm-1": {"Nb": 177, "Ni": 218, "In": 151}, "debye_temperature_of_the_mean_frequency_K": 349, "widest_gap_cm-1": 0, "zero_point_energy_meV_per_atom": 33.8, "vibrational_free_energy_meV_per_atom": {"50 K": 34, "100 K": 31, "200 K": 14, "298 K": -13, "600 K": -138, "1000 K": -363}, "vibrational_entropy_J_per_K_mol_atoms": {"50 K": 2.1, "100 K": 9.0, "200 K": 21.8, "298 K": 30.7, "600 K": 47.5, "1000 K": 60.1}, "isochoric_heat_capacity_J_per_K_mol_atoms": {"50 K": 5.4, "100 K": 14.6, "200 K": 21.5, "298 K": 23.3, "600 K": 24.5, "1000 K": 24.8}, "isochoric_specific_heat_at_298_K_J_per_g_K": 0.262, "mean_on_site_force_constant_N_per_m": {"Nb": 184, "Ni": 173, "In": 175}, "rms_displacement_along_one_axis_at_298_K_Å": {"Nb": 0.063, "Ni": 0.067, "In": 0.068}, "rms_displacement_along_one_axis_at_0_K_Å": {"Nb": 0.034, "Ni": 0.039, "In": 0.034}}, "structure": {"cell": {"a": 5.959}, "sites": [["Nb", "4a", 0, 0, 0], ["Ni", "4c", 0.25, 0.25, 0.25], ["In", "4b", 0.5, 0.5, 0.5]], "relaxed_in": "r²SCAN", "starting_structure": "a calculated one from the Alexandria database"}, "ground_state": {"method": "r²SCAN", "program": "dft", "energy_above_hull_meV_per_atom": 52, "magnetic_order": "none"}, "notes_on_the_results": {"notes": ["No Born charges could be had, so the LO–TO splitting is left out near Γ, and the top of each band of modes may be too low. So may the highest frequency, and any gap between the bands may be too wide or not be real.", "The zone's boundary is listed only where a wave doubles the cell. The softest mode there has 65% of its kinetic energy on In, 23% on Nb and 12% on Ni, and moves the atoms mostly across the wavevector. In moves furthest.", "The spectrum has no gap wider than 6 cm⁻¹."]}, "run_times": {"this_property": ["r²SCAN single point, 8 runs: from 9 s (3 atoms, 1,024 k-points) to 82 s (6 atoms, 512 k-points) on 4 vCPUs (Intel Xeon), summing to 6.5 min.", "r²SCAN single point, 16 runs (12 atoms, 256 k-points): 16 to 42 s each on 16 vCPUs, summing to 6.7 min.", "phonopy, phonon spectrum and thermal properties from given force constants (3 atoms): 1 s on 4 vCPUs (AMD EPYC).", "phonopy, phonon density of states from given force constants (3 atoms): 1 s on 4 vCPUs (AMD EPYC).", "phonopy, phonon dispersion from given force constants (3 atoms): 1 s on 4 vCPUs (AMD EPYC).", "Together these used 2.2 vCPU-hours."]}}